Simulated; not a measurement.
{"material": "anatase TiO₂, as a (112) film at −3% biaxial strain", "wanted": "its permittivity, soft modes and gap, as a capacitor's dielectric", "series": ["anatase TiO₂, as a (hkl) film at −3% biaxial strain: the film's plane changes", "anatase TiO₂, as a (112) film under biaxial strain: the strain changes"], "method": "Plane-wave PAW DFT in VASP 6.6.1 (a patched build, r10), at 0 K and without spin, in a neutral periodic cell, Ti₈O₁₆. It has a cutoff of 600 eV, mostly the GW potentials, a correction for Pulay stress, and 8 k-points, moved a quarter of a step off Γ. The learned potential PET-MAD searched for distortions from 33 shaken starts, and PBEsol relaxed its lowest minimum. Each functional relaxed the atoms and the lattice itself, and went on downhill wherever a vibration at Γ was unstable, alone or with a strain, whose stiffness was taken from the learned potential. So only distortions with this cell's period were tried. The film is a bulk cell with no surfaces, which can stretch and shear out of its plane. Its strain is counted from the stress-free cell's lattice in the same functional, made tetragonal at its own volume, and is positive in tension. Force constants are by central differences: along all 69 directions in PBEsol, and along the soft and polar ones (14 in r²SCAN+rVV10 and 14 in the LDA) in the others, with PBEsol's between the rest. Optical permittivities and Born charges are by perturbation theory, which VASP doesn't have for meta-GGAs. So each permittivity that is labelled r²SCAN+rVV10 has that functional's structure and forces, but PBEsol's optical part and Born charges on that structure. For fields of 1 MV/cm, the atoms are relaxed at fixed strain under the field's forces on their zero-field Born charges, with the symmetry that the field leaves. Gaps are on a finer mesh through Γ. A hybrid's is for the r²SCAN+rVV10 structure, as PBEsol's gap there plus the hybrid's change from it on a coarse mesh. The dielectric-dependent hybrid is PBE0 with its share of exact exchange set to 1 over PBEsol's mean optical permittivity there.", "definitions": "Permittivities are relative and at fixed strain, for one domain with classical ions at 0 K, and have no part from moving walls, hopping defects or carriers. a, b and c are the conventional axes of the ideal anatase structure, as this cell deforms them. Where it shears them, values along a, b and c are along the three perpendicular directions that lie nearest to them. A mean is a third of the trace. A numerical range is for every force constant being 0.1 eV/Å² stiffer or softer, and a permittivity is given as over a value where a direction that carries a dipole is too flat to resolve. The permittivity between two fields is the change in electric displacement over the change in field, each applied to the relaxed cell. An axis's soft mode is the lowest transverse vibration that gives at least a tenth of the ions' permittivity along it, or else the one that gives most. Where several give about a tenth, a slight change in the forces can change which that is. Even with no strain, a film's plane can split equal vibrations, and so their share. A negative frequency is an imaginary one. A polar distortion is one that allows a polarisation which the ions on their ideal sites wouldn't, and may be only a dopant's off-centring. Shifts are from the nearest ideal sites, less the anions' mean shift. Their polarisation has no part from the electrons, and includes that of the atoms that move around a dopant or vacancy, which isn't ferroelectricity. Space groups hold within 0.012 Å, and coordinations are Hoppe's effective ones. A cell's framework is the bonds of the cations on Ti's sites, up to 1.3 times each one's mean length. The cell counts as its phase while it keeps most of the ideal framework's bonds, gains few others, and keeps roughly its shape, so it may be tilted, distorted, or rebuilt around a dopant.", "known_errors": ["Against measurements, where the first method is judged by marks that were set beforehand. In these checks alone, a cell with any polar distortion counts as having a 1/ε of 0, since none of the measured crystals is ferroelectric.", "1/ε of rutile, anatase, SnO₂ and GeO₂ at room temperature, in r²SCAN+rVV10, PBEsol and the LDA: 7 values are off by a mean 27%, 31% and 21%, or with signs −23%, −31% and −19% (mark 20%). That misses.", "1/ε of rutile, titanates and BaZrO₃ under 50 K, in r²SCAN+rVV10, PBEsol and the LDA: 6 values are off by a mean 32%, 49% and 31%, or with signs −27%, −49% and −2.7% (mark 20%). That misses.", "1/ε between undoped oxides or their axes, in r²SCAN+rVV10, PBEsol and the LDA: 20 changes are off by 23%, 24% and 26% of their mean size (mark 50%); the sign is right in 20, 20 and 20 of 20 (mark 80%). That passes. Scored again afterwards, with each polar cell's own permittivity: 20 changes are off by 24%, 26% and 26% of their mean size; the sign is right in 20, 19 and 20 of 20.", "Anatase's soft mode under strain, with no measurement on strained rutile, in r²SCAN+rVV10, PBEsol and the LDA: 3 changes are off by 113%, 121% and 62% of their mean size (mark 50%); the sign is right in 3, 3 and 3 of 3 (mark 100%). That misses.", "SrTiO₃'s permittivity between ±1 MV/cm at room temperature, from a fit that is probably extrapolated, and which of two directions in rutile a field lowers more, in r²SCAN+rVV10, PBEsol and the LDA: 1 value is off by 39%, 54% and 17%, or with signs 39%, 54% and 17% (mark 30%); the sign is right in 1, 1 and 1 of 1 (mark 100%). That misses.", "Undoped oxides' soft modes at room temperature, in r²SCAN+rVV10, PBEsol and the LDA: 11 values are off by a mean 17%, 27% and 15%, or with signs −14%, −27% and −9% (mark 15%). That misses.", "Lattice constants from rutile to RuO₂, IrO₂ and SnO₂, in r²SCAN+rVV10, PBEsol and the LDA: 6 changes are off by 10%, 17% and 16% of their mean size (mark 20%); the sign is right in 6, 6 and 6 of 6 (mark 100%). That passes.", "Undoped oxides' lattice constants at room temperature, in r²SCAN+rVV10, PBEsol and the LDA: 12 values are off by a mean 0.2%, 0.3% and 1.2%, or with signs −0.2%, −0.3% and −1.2% (mark 0.5%). That passes.", "Undoped oxides' optical permittivity, which for the first method is PBEsol's on its structure, in r²SCAN+rVV10, PBEsol and the LDA: 7 values are off by a mean 15%, 16% and 15%, or with signs 15%, 16% and 15% (mark 10%). That misses.", "Undoped oxides' gaps, mostly optical ones, in HSE06, the dielectric-dependent hybrid, r²SCAN+rVV10, PBEsol and the LDA: 18 values are off by a mean 8%, 6%, 29%, 42% and 40%, or with signs −2.6%, 3.0%, −29%, −42% and −40% (mark 10%); 11 changes are off by 38%, 20%, 38%, 48% and 43% of their mean size (mark 50%); the sign is right in 10, 11, 10, 9 and 10 of 11 (mark 80%). That passes.", "A ferroelectric cell's permittivity is that of one frozen domain. So a dopant or strain that makes it more polar can lower it here, and yet raise it at room temperature, by bringing the Curie point nearer. No such permittivity has a check against measurements.", "A finer k-mesh moved a soft mode's force constant by up to 0.1 eV/Å² in rutile, anatase and SrTiO₃, which is about 3% of a permittivity of 100, and 30% of one of 1,000. Equivalent axes can differ by as much. Four cases were repeated whole on finer meshes, which moved their gaps by under 1%.", "In the first 63 repeats in Quantum ESPRESSO, with other potentials, PBEsol's 1/ε differed by a median 3%. Soft crystals differed more: KTaO₃'s permittivity was about 330 here and 2,500 there, and BaO's 109 and 75.", "The learned potential slightly favours polar forms. Of the first 135 cells that were searched again from another seed, two ended lower, by 1 and 4 meV per formula unit. "], "static_permittivity_normal_to_the_film": {"r²SCAN+rVV10": 57.1, "PBEsol": 62.4, "LDA": 54.2}, "static_permittivity_along_a_b_c": {"r²SCAN+rVV10": [51.1, 51.1, 26.9], "PBEsol": [55.4, 55.4, 28.5], "LDA": [48.3, 48.3, 26.5]}, "mean_static_permittivity": {"r²SCAN+rVV10": 43.0, "PBEsol": 46.4, "LDA": 41.0}, "principal_static_permittivities": {"r²SCAN+rVV10": [24.5, 45.4, 59.1], "PBEsol": [25.8, 48.7, 64.7], "LDA": [24.2, 42.9, 56.0]}, "optical_permittivity_along_a_b_c": {"PBEsol on the r²SCAN+rVV10 structure": [6.89, 6.89, 6.28], "PBEsol": [6.88, 6.88, 6.27], "LDA": [6.92, 6.92, 6.29]}, "normal to the film": {"static_permittivity's_numerical_range": {"r²SCAN+rVV10": [56.4, 57.8], "PBEsol": [61.5, 63.2], "LDA": [53.6, 54.9]}, "permittivity_between_fields_of_±1_MV_per_cm": {"r²SCAN+rVV10": 57.0, "PBEsol": 62.0, "LDA": 54.1}, "polarisation_gained_in_each_field_uC_per_cm2": {"r²SCAN+rVV10": [4.96, 4.96], "PBEsol": [5.4, 5.4], "LDA": [4.7, 4.7]}, "energy_stored_in_each_field_J_per_cm3": {"r²SCAN+rVV10": [2.47, 2.47], "PBEsol": [2.69, 2.69], "LDA": [2.34, 2.34]}}, "soft_mode_along_a_b_c_per_cm": {"r²SCAN+rVV10": [240, 240, 357], "PBEsol": [225, 225, 344], "LDA": [238, 238, 363]}, "its_share_of_the_ions'_permittivity": {"r²SCAN+rVV10": [0.47, 0.47, 0.93], "PBEsol": [0.47, 0.47, 0.92], "LDA": [0.44, 0.44, 0.94]}, "the_cell's_lowest_and_highest_optical_vibration_per_cm": {"PBEsol": [70, 830]}, "gap_eV": {"r²SCAN+rVV10": 2.5, "PBEsol": 2.1, "LDA": 2.07, "HSE06": 3.64, "dielectric-dependent hybrid": 3.45}, "dielectric-dependent_hybrid's_share_of_exact_exchange": 0.15, "space_group": {"r²SCAN+rVV10": "C2/c", "PBEsol": "C2/c", "LDA": "C2/c"}, "a_b_c_A": {"r²SCAN+rVV10": [3.758, 3.758, 9.387], "PBEsol": [3.754, 3.754, 9.413], "LDA": [3.727, 3.727, 9.33]}, "angles_deg": {"r²SCAN+rVV10": [87.7, 87.7, 87.1], "PBEsol": [87.7, 87.7, 87.1], "LDA": [87.7, 87.7, 87.1]}, "volume_per_formula_unit_A3": {"r²SCAN+rVV10": 33.05, "PBEsol": 33.06, "LDA": 32.3}, "mean_polar_shift_of_Ti_along_a_b_c_A": {"r²SCAN+rVV10": [0.0, 0.0, 0.0], "PBEsol": [0.0, 0.0, 0.0], "LDA": [0.0, 0.0, 0.0]}, "as_a_film": {"normal_along_a_b_c": [0.62, 0.62, 0.49], "mean_stress_in_the_plane_GPa": {"r²SCAN+rVV10": -7.4, "PBEsol": -6.9, "LDA": -7.0}, "energy_over_the_stress-free_cell_meV_per_formula_unit": {"r²SCAN+rVV10": 46.1, "PBEsol": 43.6, "LDA": 42.9}}, "what_explains_them_in_r²SCAN+rVV10": {"by_element": {"Ti": {"mean_bond_A": 1.933, "shortest_bond_A": 1.909, "coordination": 6.0, "largest_shift_A": 0.07, "mean_PBEsol_born_charge_along_a_b_c_e": [6.57, 6.57, 5.7]}, "O": {"largest_shift_A": 0.06, "mean_PBEsol_born_charge_along_a_b_c_e": [-3.28, -3.28, -2.85]}}, "framework's_bonds": {"ideal": 48, "lost": 0, "new": 0}, "valence_edge": {"over_the_mean_potential_at_the_oxygen_cores_eV": 122.37, "elements'_shares": {"O": 0.97}}, "conduction_edge": {"over_the_mean_potential_at_the_oxygen_cores_eV": 124.86, "elements'_shares": {"Ti": 0.97}}}, "changes": {"from": "anatase TiO₂, as a (112) film at 0% biaxial strain", "1000 over the static permittivity normal to the film": {"r²SCAN+rVV10": -2.4, "PBEsol": -2.2, "LDA": -2.9, "methods_agree_on_the_sign": "yes"}, "1000 over the mean static permittivity": {"r²SCAN+rVV10": 2.3, "PBEsol": 2.4, "LDA": 2.0, "methods_agree_on_the_sign": "yes"}, "the permittivity between fields of ±1 MV/cm normal to the film": {"r²SCAN+rVV10": 6.8, "PBEsol": 7.3, "LDA": 7.3, "methods_agree_on_the_sign": "yes"}, "the gap, in eV": {"r²SCAN+rVV10": -0.05, "PBEsol": -0.04, "LDA": -0.04, "HSE06": -0.05, "dielectric-dependent hybrid": -0.05, "methods_agree_on_the_sign": "yes"}}, "r²SCAN+rVV10_structure": {"cell_A": [[3.851, 3.851, 0.141], [3.662, -3.662, 0.0], [-0.19, -0.19, -9.383]], "fractional_positions": {"Ti": "0.0000 0.4861 0.5000; 0.5000 0.9861 0.5000; 0.2500 0.2639 0.2500; 0.0000 0.9861 0.0000; 0.2500 0.7639 0.7500; 0.7500 0.2639 0.7500; 0.7500 0.7639 0.2500; 0.5000 0.4861 0.0000", "O": "0.0032 0.5108 0.2908; 0.9968 0.5108 0.7092; 0.0032 0.0108 0.7908; 0.5032 0.0108 0.2908; 0.2532 0.2392 0.0408; 0.2468 0.2392 0.4592; 0.4968 0.0108 0.7092; 0.9968 0.0108 0.2092; 0.2532 0.7392 0.5408; 0.2468 0.7392 0.9592; 0.5032 0.5108 0.7908; 0.7532 0.2392 0.5408; 0.7532 0.7392 0.0408; 0.7468 0.7392 0.4592; 0.7468 0.2392 0.9592; 0.4968 0.5108 0.2092"}}, "run_times": ["a search with the learned potential PET-MAD, 2 runs (24 atoms): 58 to 60 s each on 16 vCPUs (AMD EPYC, Intel Xeon).", "PBEsol relaxation in VASP, 4 runs (24 atoms): 74 to 194 s each on 16 vCPUs (AMD EPYC, Intel Xeon).", "PBEsol forces on displaced atoms in VASP, 2 runs (24 atoms): 487 to 558 s each on 16 vCPUs (AMD EPYC, Intel Xeon).", "r²SCAN+rVV10 relaxation in VASP, 2 runs (24 atoms): 509 to 640 s each on 16 vCPUs (AMD EPYC, Intel Xeon).", "PBEsol permittivity and Born charges by perturbation theory in VASP, 3 runs (24 atoms): 471 to 895 s each on 16 vCPUs (AMD EPYC).", "r²SCAN+rVV10 forces on displaced atoms in VASP, 2 runs (24 atoms): 898 to 965 s each on 16 vCPUs (AMD EPYC, Intel Xeon).", "r²SCAN+rVV10 relaxation under constant forces in VASP (24 atoms): 624 s on 16 vCPUs (AMD EPYC).", "r²SCAN+rVV10 levels on a fine mesh in VASP (24 atoms): 371 s on 16 vCPUs (Intel Xeon).", "PBEsol relaxation under constant forces in VASP (24 atoms): 149 s on 16 vCPUs (AMD EPYC).", "PBEsol levels on a fine mesh in VASP, 3 runs (24 atoms): 164 to 258 s each on 16 vCPUs (AMD EPYC, Intel Xeon).", "LDA relaxation in VASP, 2 runs (24 atoms): 190 to 197 s each on 16 vCPUs (AMD EPYC, Intel Xeon).", "LDA forces on displaced atoms in VASP, 2 runs (24 atoms): 302 to 305 s each on 16 vCPUs (AMD EPYC).", "LDA permittivity and Born charges by perturbation theory in VASP (24 atoms): 497 s on 16 vCPUs (AMD EPYC).", "LDA relaxation under constant forces in VASP (24 atoms): 165 s on 16 vCPUs (AMD EPYC).", "LDA levels on a fine mesh in VASP (24 atoms): 133 s on 16 vCPUs (Intel Xeon).", "HSE06 single point in VASP, 2 runs (24 atoms): 485 to 551 s each on 32 vCPUs (AMD EPYC, Intel Xeon).", "dielectric-dependent hybrid single point in VASP (24 atoms): 644 s on 32 vCPUs (AMD EPYC)."]}